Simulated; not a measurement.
{"formula": "Mg2Au6Sn", "space_group": "C2/m", "property": "band gap", "method": {"name": "HSE06, without phonons or spin–orbit coupling", "program": "dft", "known_error": "In our tests HSE06 closed several narrow gaps, of up to 0.3 eV, and an optical one of 0.75 eV. A zero can also be false where the real crystal has a lower symmetry."}, "structure": {"cell": {"a": 9.04, "b": 4.268, "c": 8.721, "beta": 104.54}, "sites": [["Mg", "4i", 0.3144, 0, 0.7568], ["Au", "4i", 0.011, 0, 0.3337], ["Au", "4i", 0.3356, 0, 0.44], ["Au", "4i", 0.3392, 0, 0.1091], ["Sn", "2a", 0, 0, 0]], "relaxed_in": "r²SCAN", "starting_structure": "a calculated one from the Alexandria database"}, "values": {"band_gap_eV": 0.0, "band_gap_with_spin_orbit_eV": null}, "ground_state": {"method": "r²SCAN", "program": "dft", "energy_above_hull_meV_per_atom": 62, "band_gap_eV": 0.0, "band_gap_with_spin_orbit_eV": 0.0, "magnetic_order": "none"}, "notes_on_the_results": {"notes": ["HSE06 with spin–orbit coupling wasn't run, since so plain a metal would have no gap with it either."]}, "run_times": {"this_property": ["HSE06 single point with band energies (9 atoms, 98 k-points, bands at 10 k-points): 45 s on 16 vCPUs (Intel Xeon)."]}}